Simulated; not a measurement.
{"formula": "Mn5Ga6", "space_group": "C2/m", "property": "magnetic moments under pressure", "method": {"name": "r²SCAN, from cells of slightly less and more volume with the shape and atoms relaxed, at 0 K", "program": "dft", "known_error": "In our tests of r²SCAN on three strongly magnetic metals, the net moment's fall with pressure was within 12% of the measured one in two of them, but three times too small in YFe₂, and in 29 crystals whose d ln m/d ln V was 1 or more, another meta-GGA found no magnetic order in half, and typically differed by a factor of two in the rest."}, "notes": ["r²SCAN can give V, Cr or Mn moments that are too large, or that the real metal lacks, and may then make it far too soft. In one test, on ten metals in which a third or more of the atoms were of those elements and had at least 1 μB, three bulk moduli were 24 to 43% below the measured ones, and the rest within 18%.", "The remaining notes are on the crystal's structure and ground state.", "r²SCAN can give a metal moments that are too large, or that the real one lacks, and can choose the wrong order.", "r²SCAN's large moments on Mn made several metals' volumes over 5% too large in our tests."], "caution": "The crystal's structure or ground state is in some doubt; see the notes after the results.", "structure": {"cell": {"a": 13.212, "b": 5.565, "c": 4.523, "beta": 95.93}, "sites": [["Mn", "2a", 0, 0, 0], ["Mn", "4i", 0.1647, 0, 0.6654], ["Mn", "4i", 0.334, 0, 0.3278], ["Ga", "4h", 0, 0.2606, 0.5], ["Ga", "8j", 0.1645, 0.2548, 0.1649]], "relaxed_in": "r²SCAN", "starting_structure": "a calculated one from the Alexandria database"}, "values": {"log_moment_slope_with_log_volume": 0.89, "hydrostatic_bulk_modulus_GPa": 81.5}, "ground_state": {"method": "r²SCAN", "program": "dft", "energy_above_hull_meV_per_atom": 40, "magnetic_order": "antiferromagnetic"}, "notes_on_the_results": {"notes": ["With 2% less and more volume (steps of 0.02 in ln V), and the shape and atoms relaxed, in the same magnetic order, the pressure changes by +1.70 and −1.56 GPa, which is a bulk modulus of 81.5 GPa. Each 1% of volume changes a by 0.32%, b by 0.28% and c by 0.38%, and the angles too.", "The integral of the spin density's size, which is 1.73 μB per atom, changes by −1.80% when squeezed and by +1.76% when stretched, so d ln m/d ln V is 0.89.", "The remaining notes are on the crystal's structure and ground state.", "The crystal's relaxation began in space group Immm with 11 atoms in the primitive cell, and didn't keep that symmetry.", "Against the structure on which the magnetic orders were first compared, the lowest one's relaxation strains the crystal by up to 13.3%."]}, "run_times": {"this_property": ["r²SCAN relaxation in a fixed cell, 9 runs (22 atoms, 288 k-points, spin-polarised): from 48 s (2 steps) to 96 s (4 steps) on 16 vCPUs (AMD EPYC), summing to 11 min."]}}